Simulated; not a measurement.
{"material": "Ga0.75Sc0.25N with B on 16.7% of the cation sites, stress-free", "wanted": "its permittivity, stiffness and piezoelectric constants", "series": ["Wurtzites with 8 B on cation sites, in a cell of 48 formula units, stress-free: the host changes", "Ga0.75Sc0.25N with n B on cation sites, in a cell of 48 formula units, stress-free: the number n changes", "Ga0.75Sc0.25N with 8 X on cation sites, in a cell of 48 formula units, stress-free: the element X changes"], "method": "Plane-wave PAW DFT in our DFT code, at 0 K, in a neutral periodic cell of 48 formula units, Ga28Sc12B8N48, with a smooth cutoff centred at 570 eV (510 in HSE06). Structures were searched with the learned potential PET-MAD, and relaxed on the forces of r²SCAN+rVV10. The cations are in one fixed quasi-random arrangement. The cell's a and c are relaxed, and it keeps its hexagonal shape. Values in r²SCAN, PBEsol, LDA and HSE06 are each relaxed again in that functional, on its own lattice. Gaps are between the last filled and the first empty level on four k-points that include Γ, after a search for lower electronic states. Optical permittivities and Born charges are by perturbation theory, on k-points that our DFT code refines. The ions' harmonic response, the stiffness and the Berry phases are by finite differences on a shifted 2×2×2 k-mesh, and in HSE06 on those four points.", "definitions": "Permittivities are relative and at fixed strain, stiffnesses are at fixed field, and piezoelectric constants are the proper ones. All are those of one domain, with no part from moving walls, hopping defects or a change of phase. Axis 3 is c, from a cation to the anion that it bonds along c, and the tensors are averaged about it. d33f = e33/C33 and e31f = e31 − e33·C13/C33 are a clamped film's, kt² = e33²/(e33² + ε₀·ε33·C33), and the sound speed is the longitudinal one at open circuit. The effective polar frequency is that at which one vibration with all the Born charges' strength would give the ions' part of the permittivity. The shifts are means along axis 3, for a field or a strain along it, and linearity is tested only there. Coordinations are Hoppe's effective ones.", "known_errors": ["Mean errors of r²SCAN+rVV10 against measurements at room temperature, with marks that were set beforehand: undoped wurtzites' stiffness, 5% on 15 values (mark 10%); undoped wurtzites' piezoelectric constants, 17% on 6 values (mark 20%); undoped wurtzites' static permittivity, 8% on 5 values (mark 15%); d33 in wurtzite alloys other than AlScN, 57% on 4 values (mark 30%), which misses; their gain in d33, 37% on 6 changes with doping (mark 50%); wurtzites' optical permittivity, 12% on 11 values (mark 10%) and 37% on 5 changes with doping (mark 50%), which misses.", "For GaN alone, the sizes were off by these amounts: static permittivity +0 to +1% (2 values); stiffness −2 to +5% (5 values); optical permittivity +1% (1 value).", "Most alloys' measured values are films' or resonators', and laboratories differ by up to about half, so that error may not all be the method's. Strained films, GaN's piezoelectric constants and hosts other than AlN, GaN and ZnO weren't checked against measurements.", "Against denser k-meshes, in three alloys, the semilocal permittivities, stiffnesses and e33 moved by 0.2% at most, and the shears' e by under 2%.", "In 8 polar cells VASP, along our DFT code's patterns of shifts, differed on average by 12.6% in the ions' part of ε33, 1.2% in e33 and 0.3% in C33.", "In 12 nitride alloys, the standard deviation between two or three quasi-random arrangements was 0 to 8% in e33, 1 to 12% in d33f and 0 to 5% in ε33."], "phases": {"wurtzite": {"static_permittivity_33": {"r²SCAN+rVV10": 14.55, "r²SCAN": 14.62, "PBEsol": 15.38, "LDA": 15.0, "HSE06": 14.03}, "static_permittivity_11": {"r²SCAN+rVV10": 11.57, "r²SCAN": 11.68, "PBEsol": 12.07, "LDA": 11.68, "HSE06": 11.11}, "optical_permittivity_33": {"r²SCAN+rVV10": 6.0, "r²SCAN": 5.98, "PBEsol": 6.57, "LDA": 6.47, "HSE06": 5.57}, "optical_permittivity_11": {"r²SCAN+rVV10": 5.87, "r²SCAN": 5.84, "PBEsol": 6.39, "LDA": 6.3, "HSE06": 5.45}, "e33_C_per_m2": {"r²SCAN+rVV10": 1.51, "r²SCAN": 1.42, "PBEsol": 1.51, "LDA": 1.59, "HSE06": 1.52}, "e31_C_per_m2": {"r²SCAN+rVV10": -0.59, "r²SCAN": -0.54, "PBEsol": -0.62, "LDA": -0.67, "HSE06": -0.58}, "e15_C_per_m2": {"r²SCAN+rVV10": -0.21, "r²SCAN": -0.18, "PBEsol": -0.24, "LDA": -0.26, "HSE06": -0.2}, "d33_pm_per_V": {"r²SCAN+rVV10": 9.2, "r²SCAN": 8.5, "PBEsol": 9.7, "LDA": 9.8, "HSE06": 8.9}, "d31_pm_per_V": {"r²SCAN+rVV10": -3.9, "r²SCAN": -3.6, "PBEsol": -4.2, "LDA": -4.2, "HSE06": -3.7}, "d15_pm_per_V": {"r²SCAN+rVV10": -2.5, "r²SCAN": -2.1, "PBEsol": -3.0, "LDA": -3.2, "HSE06": -2.3}, "d33f_pm_per_V": {"r²SCAN+rVV10": 5.52, "r²SCAN": 5.24, "PBEsol": 5.8, "LDA": 5.75, "HSE06": 5.54}, "e31f_C_per_m2": {"r²SCAN+rVV10": -1.29, "r²SCAN": -1.19, "PBEsol": -1.33, "LDA": -1.43, "HSE06": -1.27}, "thickness_coupling_kt2_percent": {"r²SCAN+rVV10": 6.1, "r²SCAN": 5.4, "PBEsol": 6.1, "LDA": 6.4, "HSE06": 6.3}, "C33_GPa": {"r²SCAN+rVV10": 272, "r²SCAN": 271, "PBEsol": 261, "LDA": 276, "HSE06": 275}, "C11_GPa": {"r²SCAN+rVV10": 306, "r²SCAN": 303, "PBEsol": 292, "LDA": 309, "HSE06": 311}, "C12_GPa": {"r²SCAN+rVV10": 147, "r²SCAN": 143, "PBEsol": 141, "LDA": 151, "HSE06": 145}, "C13_GPa": {"r²SCAN+rVV10": 128, "r²SCAN": 124, "PBEsol": 122, "LDA": 131, "HSE06": 126}, "C44_GPa": {"r²SCAN+rVV10": 84, "r²SCAN": 84, "PBEsol": 79, "LDA": 82, "HSE06": 88}, "sound_speed_along_c_km_per_s": {"r²SCAN+rVV10": 7.53, "r²SCAN": 7.51, "PBEsol": 7.37, "LDA": 7.49, "HSE06": 7.59}, "gap_eV": {"r²SCAN+rVV10": 2.57, "r²SCAN": 2.54, "PBEsol": 2.15, "LDA": 2.31, "HSE06": 3.38}, "lattice_constants_A": {"r²SCAN+rVV10": [3.176, 5.037], "r²SCAN": [3.182, 5.052], "PBEsol": [3.175, 5.037], "LDA": [3.147, 4.991], "HSE06": [3.18, 5.041]}, "what_explains_them_in_r²SCAN+rVV10": {"c_over_a": 1.586, "mean_u": 0.3885, "least_and_most_buckling_of_a_column_A": [0.14, 0.78], "volume_per_cation_site_A3": 22.0, "density_g_per_cm3": 5.111, "by_element": {"Ga": {"coordination": 3.9, "bond_A": 1.948, "bader_charge_e": 1.63, "born_charge_11_33_e": [2.66, 2.8], "shift_against_N_pm_per_MV_per_cm": 0.3, "shift_against_N_pm_per_percent_of_strain": 0.85}, "B": {"coordination": 3.7, "bond_A": 1.611, "bader_charge_e": 2.21, "born_charge_11_33_e": [2.55, 2.32], "shift_against_N_pm_per_MV_per_cm": 0.27, "shift_against_N_pm_per_percent_of_strain": -0.13}, "Sc": {"coordination": 4.0, "bond_A": 2.07, "bader_charge_e": 1.88, "born_charge_11_33_e": [3.12, 3.38], "shift_against_N_pm_per_MV_per_cm": 0.52, "shift_against_N_pm_per_percent_of_strain": 2.31}, "N": {"coordination": 3.1, "bond_A": 1.834, "bader_charge_e": -1.79, "born_charge_11_33_e": [-2.75, -2.86]}}, "largest_shear_stress_that_the_held_shape_leaves_GPa": 0.8, "effective_polar_frequency_11_33_per_cm": [549, 460], "ions'_part_of_the_permittivity_33": {"linear": 8.55, "between fields of ±1 MV/cm": 8.55}, "with_the_ions_clamped": {"e33_C_per_m2": -0.86, "C33_GPa": 406}, "ions'_part_of_e33_C_per_m2": {"linear": 2.36, "between strains of ±0.5%": 2.36}}}}, "changes": {"from": "GaN with Sc on 25% of the cation sites, stress-free", "the wurtzite phase's static permittivity along c": {"r²SCAN+rVV10": 2.05, "r²SCAN": 2.05, "PBEsol": 2.17, "LDA": 2.18, "HSE06": 1.9, "methods_agree_on_the_sign": "yes"}, "the wurtzite phase's e33, in C/m²": {"r²SCAN+rVV10": -0.01, "r²SCAN": -0.01, "PBEsol": 0.03, "LDA": 0.01, "HSE06": 0.07, "methods_agree_on_the_sign": "too close to tell"}, "the wurtzite phase's d33 with its plane clamped, in pm/V": {"r²SCAN+rVV10": -0.12, "r²SCAN": -0.06, "PBEsol": 0.02, "LDA": -0.12, "HSE06": 0.21, "methods_agree_on_the_sign": "no"}, "the wurtzite phase's thickness coupling kt², in %": {"r²SCAN+rVV10": -1.1, "r²SCAN": -1.0, "PBEsol": -0.7, "LDA": -1.1, "HSE06": -0.4, "methods_agree_on_the_sign": "yes"}, "the wurtzite phase's C33, in GPa": {"r²SCAN+rVV10": 3, "r²SCAN": 1, "PBEsol": 5, "LDA": 7, "HSE06": 2, "methods_agree_on_the_sign": "too close to tell"}}, "r²SCAN+rVV10_structure_of_the_wurtzite_phase": {"cell_A": [[9.528, 0.0, 0.0], [0.0, 11.002, 0.0], [0.0, 0.0, 10.074]], "fractional_positions": {"Ga": "0.9930 0.0064 0.9996; 0.1619 0.2530 0.9949; 0.0011 0.1712 0.2598; 0.1584 0.4223 0.2522; 0.9910 0.0125 0.5059; 0.9913 0.1860 0.7481; 0.9948 0.4960 0.9846; 0.1512 0.9130 0.2558; 0.9895 0.4887 0.5176; 0.1403 0.7521 0.5126; 0.9888 0.6526 0.7439; 0.1613 0.9270 0.7534; 0.3225 0.1794 0.2690; 0.5112 0.4177 0.2462; 0.5023 0.2503 0.5026; 0.3332 0.4960 0.9940; 0.5126 0.7366 0.9906; 0.5146 0.9173 0.2650; 0.5311 0.7521 0.5159; 0.5131 0.9078 0.7417; 0.8280 0.2568 0.9961; 0.6705 0.1585 0.2630; 0.8324 0.2520 0.5092; 0.6724 0.1688 0.7437; 0.8339 0.7399 0.9928; 0.8393 0.9152 0.2701; 0.6817 0.4999 0.5156; 0.8353 0.9076 0.7321", "B": "0.1473 0.2666 0.5104; 0.1485 0.4128 0.7466; 0.0062 0.6737 0.2015; 0.6777 0.9986 0.5063; 0.8334 0.4233 0.7614; 0.6662 0.5041 0.9885; 0.8307 0.7006 0.5372; 0.6844 0.6538 0.7549", "Sc": "0.1590 0.7522 0.9865; 0.3402 0.0040 0.0114; 0.5049 0.2588 0.9986; 0.3339 0.9975 0.4807; 0.3203 0.1727 0.7267; 0.5074 0.4339 0.7443; 0.3319 0.6725 0.2538; 0.3198 0.4905 0.4960; 0.3292 0.6667 0.7355; 0.6764 0.9907 0.9946; 0.8395 0.4230 0.2372; 0.6861 0.6674 0.2519", "N": "0.9959 0.0059 0.1939; 0.1609 0.2569 0.1872; 0.0175 0.1847 0.4553; 0.1429 0.3970 0.4431; 0.9967 0.0140 0.6955; 0.1445 0.2804 0.6728; 0.9936 0.1735 0.9391; 0.1619 0.4132 0.9153; 0.0108 0.5341 0.1836; 0.1386 0.7427 0.1989; 0.9691 0.6621 0.4865; 0.1430 0.9122 0.4448; 0.9925 0.4759 0.7134; 0.1460 0.7587 0.7072; 0.9913 0.6570 0.9310; 0.1622 0.9324 0.9449; 0.3327 0.0009 0.2289; 0.5004 0.2451 0.2085; 0.3026 0.1928 0.4674; 0.5167 0.4207 0.4457; 0.3390 0.9843 0.6861; 0.5074 0.2558 0.6947; 0.3279 0.1748 0.9340; 0.5251 0.4389 0.9449; 0.3345 0.4916 0.1956; 0.5104 0.7570 0.1877; 0.3348 0.6802 0.4662; 0.5404 0.9223 0.4575; 0.2873 0.4847 0.6982; 0.5418 0.7183 0.7055; 0.3388 0.6617 0.9451; 0.5024 0.9019 0.9312; 0.6743 0.9955 0.1958; 0.8315 0.2436 0.1902; 0.6662 0.1479 0.4571; 0.8295 0.4125 0.4384; 0.6732 0.0008 0.6695; 0.8254 0.2818 0.7026; 0.6729 0.1649 0.9335; 0.8122 0.4257 0.9287; 0.6663 0.5031 0.1502; 0.8703 0.7439 0.1889; 0.7014 0.6685 0.4586; 0.8161 0.9442 0.4554; 0.7083 0.5114 0.7068; 0.8145 0.7295 0.6867; 0.6763 0.6437 0.9248; 0.8475 0.9019 0.9258"}}, "run_times": ["one phase's search with PET-MAD, and its r²SCAN+rVV10 relaxations in our DFT code, 2 runs (96 atoms): 229 to 265 s each on 8 vCPUs (AMD EPYC).", "r²SCAN+rVV10 relaxations and responses to fields and strains, for 1 phase, in our DFT code (96 atoms): 109 s on one H200.", "the phases relaxed again in r²SCAN, in our DFT code, with steps from PET-MAD (96 atoms): 59 s on 8 vCPUs (AMD EPYC).", "r²SCAN relaxations and responses to fields and strains, for 1 phase, in our DFT code (96 atoms): 75 s on one H200.", "the phases relaxed again in PBEsol, in our DFT code, with steps from PET-MAD (96 atoms): 52 s on 8 vCPUs (AMD EPYC).", "PBEsol relaxations and responses to fields and strains, for 1 phase, in our DFT code (96 atoms): 65 s on one H200.", "the phases relaxed again in LDA, in our DFT code, with steps from PET-MAD (96 atoms): 44 s on 8 vCPUs (AMD EPYC).", "LDA relaxations and responses to fields and strains, for 1 phase, in our DFT code (96 atoms): 52 s on one H200.", "HSE06 relaxations and responses to fields and strains, for 1 phase, in our DFT code (96 atoms): 182 s on one H200."]}